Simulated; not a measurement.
{"formula": "Hf3B4", "space_group": "Immm", "property": "relaxed structure and formation energy", "method": {"name": "r²SCAN", "program": "dft", "known_error": "On alloys and other crystals with few anions or none in our tests, it missed measured formation enthalpies by 0.05 eV per atom and volumes by 1.5% on average. Its competing phases and elements may have used one too. Put on one zero, their energies agreed within 0.13 meV per atom in nine of ten, but about one magnetic run in fifty ended in another state."}, "notes": ["A learned potential took the relaxation's first steps, and DFT finished it. No distortion of lower symmetry was looked for, except any that an order of spins or orbitals brings, so the crystal may be unstable against one.", "The values with spin–orbit coupling rest on a further run, with no atom moved. All the others leave it out.", "The hull is built from a list of measured and predicted phases of these elements, in the same method. Most of those were relaxed by a learned potential and then loosely by DFT, which in a few left the potential's cell as it was.", "In our tests the cohesive energies of 22 transition metals missed by 0.4 eV per atom on average, and a compound carries its elements' errors in proportion.", "The states at the Fermi level are averaged over about 0.1 eV.", "A label such as Hf1 counts that element's sites, in the structure's order.", "The formation energy is relative to hcp Hf and α-rhombohedral B.", "Our list of phases has no other structure of this formula, so none was compared."], "values": {"formation_energy_eV_per_atom": -0.908, "energy_above_hull_meV_per_atom": 9, "cohesive_energy_eV_per_atom": 7.17, "band_gap_eV": 0.0, "states_at_fermi_level_per_eV_per_atom": 0.24, "unenhanced_sommerfeld_coefficient_mJ_per_K2_per_mol_of_atoms": 0.57, "density_g_per_cm3": 11.84, "volume_Å3_per_atom": 11.6, "magnetic_order": "none", "formation_energy_with_spin_orbit_eV_per_atom": -0.91, "band_gap_with_spin_orbit_eV": 0.0, "states_at_fermi_level_with_spin_orbit_per_eV_per_atom": 0.24, "dimensions_of_bonding": 3, "is_polar": false, "nearest_neighbours_Å": {"B–B": 1.83, "Hf–B": 2.48}, "neighbours": {"Hf1": "12 B (8 at 2.53 and 4 at 2.56 Å) and 8 Hf (4 at 3.12, 2 at 3.18 and 2 at 3.49 Å)", "Hf2": "7 B (2 at 2.48, 4 at 2.50 and 1 at 2.76 Å) and 10 Hf at 3.06 to 3.49 Å", "B1": "3 B (1 at 1.83 and 2 at 1.85 Å) and 6 Hf (2 at 2.48 and 4 at 2.53 Å)", "B2": "2 B at 1.85 Å (118° apart) and 7 Hf (4 at 2.50, 2 at 2.56 and 1 at 2.76 Å)"}, "lowest_mixture_of_other_formulas": [{"formula": "HfB2", "space_group": "P6/mmm", "share_of_atoms": 0.857, "formation_energy_eV_per_atom": -1.07, "structure_is_from": "the Materials Project"}, {"formula": "Hf", "share_of_atoms": 0.143}], "energy_above_that_mixture_meV_per_atom": 9}, "structure": {"cell": {"a": 3.18, "b": 3.493, "c": 14.617}, "sites": [["Hf", "2a", 0, 0, 0], ["Hf", "4j", 0.5, 0, 0.1834], ["B", "4i", 0, 0, 0.4373], ["B", "4j", 0.5, 0, 0.3721]], "relaxed_in": "r²SCAN", "before_relaxation": {"source": "a calculated one, made by putting other elements into a structure from the Materials Project or the Crystallography Open Database and relaxing it with the learned potential PET-OMat", "space_group": "Immm", "cell": {"a": 3.19, "b": 3.487, "c": 14.673}, "sites": [["Hf", "2a", 0, 0, 0], ["Hf", "4j", 0.5, 0, 0.1831], ["B", "4i", 0, 0, 0.4371], ["B", "4j", 0.5, 0, 0.3729]]}}, "notes_on_the_results": {"notes": ["The relaxed crystal is itself among the listed phases, one built by analogy with a form of Ti₃B₄.", "No lower state came from starting with parallel spins."]}, "run_times": {"relaxation_and_ground_state": ["The learned potential PET-MAD, first guess at the structure, which DFT may not use (7 atoms): 18 s on 4 vCPUs (AMD EPYC).", "r²SCAN single point, 5 runs (7 atoms): from 9 s (400 k-points, light settings) to 16 s (1,152 k-points) on 4 vCPUs (AMD EPYC), summing to 62 s.", "r²SCAN relaxation, 2 runs (7 atoms): 8 s (480 k-points, 6 steps) and 9 s (1,152 k-points, 3 steps) on 16 vCPUs (AMD EPYC).", "r²SCAN single point with band energies (7 atoms, 560 k-points, bands at 451 k-points): 10 s on 16 vCPUs (AMD EPYC).", "r²SCAN single point with density of states (7 atoms, 243 k-points, 1,944-point k-mesh for the density of states): 19 s on 4 vCPUs (AMD EPYC).", "r²SCAN+SOC single point with density of states (7 atoms, 243 k-points, 1,944-point k-mesh for the density of states): 17 s on 16 vCPUs (AMD EPYC).", "Together these used 18 vCPU-minutes."]}}